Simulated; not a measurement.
{"formula": "Ba2La2CoTe2O12", "space_group": "R-3", "property": "dielectric response", "method": {"name": "r²SCAN+U (U = 2.3 eV on Co) finite displacements for the vibrations and the Born charges, by forces and Berry phases, and HSE06 perturbation theory for the electronic permittivity, at 0 K, in its magnetic order and averaged over that order's domains", "program": "dft", "known_error": "In our tests of this method on magnetic insulators in which HSE06 gave a value, most of them with a U, the electronic permittivity was typically 5% from the measured one (12 crystals, whose mean errors reached 10%), and the static one typically 7% (15, many measured at room temperature, whose mean errors reached 21%)."}, "notes": ["The indices and the reflectance, at normal incidence, hold well below the gap and above the vibrations, and the polarisability is by Clausius and Mossotti's relation. A single permittivity is a mean over directions, and the single index and the reflectance follow from the mean electronic permittivity. The principal indices are listed lowest first, and the birefringence is their spread.", "Tensors have x along a and y in the plane of a and b, and a Born tensor is that of the atom at its site's listed position, with a row for each direction of the field. An element's sites are numbered in the structure's order.", "The listed frequencies are harmonic, at Γ and transverse, with each degenerate set given once. Stability away from Γ wasn't calculated.", "The values leave out spin–orbit coupling.", "The remaining notes are on the crystal's structure and ground state.", "In our tests on oxides, the gap in r²SCAN with a U missed measured ones by 0.5 eV on average, and was about as often too wide as too narrow.", "r²SCAN+U can choose the wrong magnetic order, or give one to a crystal that really has none."], "caution": "Some of these results are doubtful; see the notes after them.", "structure": {"cell": {"a": 5.721, "c": 27.725}, "sites": [["Ba", "6c", 0, 0, 0.1367], ["La", "6c", 0, 0, 0.2894], ["Co", "3a", 0, 0, 0], ["Te", "6c", 0, 0, 0.4147], ["O", "18f", -0.0042, 0.4576, 0.8846], ["O", "18f", 0.0289, 0.5768, 0.2958]], "relaxed_in": "r²SCAN+U (U = 2.3 eV on Co)", "starting_structure": "a calculated one from the Open Quantum Materials Database"}, "values": {"static_permittivity": 16.9, "electronic_permittivity": 3.95, "ionic_permittivity": 12.9, "refractive_index": 1.99, "principal_refractive_indices": [1.935, 2.013, 2.013], "birefringence": 0.077, "reflectance_below_the_gap": 0.109, "electronic_polarisability_Å3_per_formula_unit": 31.0, "static_permittivity_tensor": [[15.9, 0, 0], [0, 15.9, 0], [0, 0, 18.8]], "electronic_permittivity_tensor": [[4.05, 0, 0], [0, 4.05, 0], [0, 0, 3.75]], "born_charges_e": [{"site": "Ba", "mean": 2.98, "tensor": [[2.92, -0.03, 0], [0.03, 2.92, 0], [0, 0, 3.09]]}, {"site": "La", "mean": 4.05, "tensor": [[4.27, -0.1, 0], [0.1, 4.27, 0], [0, 0, 3.59]]}, {"site": "Co", "mean": 2.39, "tensor": [[2.65, 0.11, 0], [-0.11, 2.65, 0], [0, 0, 1.88]]}, {"site": "Te", "mean": 4.89, "tensor": [[5.07, 0.05, 0], [-0.05, 5.07, 0], [0, 0, 4.54]]}, {"site": "O1", "mean": -2.15, "tensor": [[-2.36, -0.22, 0.28], [-0.21, -1.99, -0.01], [0.45, -0.01, -2.11]]}, {"site": "O2", "mean": -2.22, "tensor": [[-2.6, 0.02, 0.41], [0, -2.11, 0.23], [0.32, 0.19, -1.94]]}], "infrared_active_frequencies_cm-1": [92, 98, 141, 155, 174, 206, 226, 231, 291, 327, 362, 369, 413, 452, 588, 611, 655, 708], "permittivity_that_each_adds": [0.68, 3.45, 0.12, 1.94, 1.64, 0.35, 1.23, 0.06, 0.01, 0.09, 0.72, 1.89, 0.13, 0.0, 0.04, 0.21, 0.35, 0.02], "other_optical_frequencies_cm-1": [87, 90, 114, 121, 144, 165, 177, 207, 287, 318, 375, 402, 430, 470, 526, 646, 701, 715], "highest_polar_longitudinal_frequency_cm-1": 725}, "ground_state": {"method": "r²SCAN+U", "program": "dft", "energy_above_hull_meV_per_atom": 0, "magnetic_order": "antiferromagnetic"}, "notes_on_the_results": {"notes": ["Perturbation theory here doesn't take r²SCAN with spin, so the electronic permittivity is HSE06's, on the same structure. The field's k-mesh was a little too coarse. So HSE06's response is corrected by half of the change that PBEsol+U shows from that mesh to a converged one, since HSE06's electronic permittivity changed by about that share in our tests. Uncorrected, the mean electronic permittivity is 3.91.", "Of the 12.9 that the ions add to the mean permittivity, 3.45 comes from the vibration at 98 cm⁻¹ (kinetic energy 67% Ba, 19% O and 13% Te), 1.94 from that at 155 cm⁻¹ (46% La and 39% O) and 1.89 from that at 369 cm⁻¹ (67% O and 32% Te). The lowest vibration that adds 0.1 or more is at 92 cm⁻¹ (62% Ba, 17% La and 15% O), and adds 0.68. The polar vibrations' mean frequency, weighted by what each adds and taken over inverse squares, is 143 cm⁻¹.", "The lowest optical vibration's kinetic energy is 40% La, 25% Te, 18% Ba and 17% O, and the highest one's 95% O.", "The structure's symmetry forbids piezoelectricity.", "For comparison, the crystal was relaxed again and calculated wholly in PBEsol, with a U of 3.32 eV on Co. Its volume there is 1.7% smaller. That gives a mean electronic permittivity of 4.66 and a static one of 18.3, with the lowest vibration at 86 cm⁻¹. That relaxation, and any run in PBEsol with phonons or Berry phases, count in this record's times, but not in its values."]}, "run_times": {"this_property": ["r²SCAN+U finite-difference Γ-point phonons with their ground state (38 atoms, 16 k-points, spin-polarised): 3.0 h on 16 vCPUs (AMD EPYC).", "r²SCAN+U single point with Berry-phase polarisation, 58 runs (38 atoms, 36 k-points, spin-polarised): 3.5 to 7.4 min each on 16 vCPUs, summing to 5.1 h.", "HSE06 single point (38 atoms, 6 k-points, spin-polarised): 8.0 min on 16 vCPUs (AMD EPYC).", "HSE06 DFPT permittivity and Born charges with their ground state (38 atoms, 6 k-points, spin-polarised): 32 min on 32 vCPUs (AMD EPYC).", "PBEsol+U single point, 4 runs (38 atoms, spin-polarised): from 13 s (16 k-points) to 44 s (84 k-points) on 16 vCPUs (AMD EPYC), summing to 1.9 min.", "PBEsol+U search for the lowest filling of the orbitals (38 atoms, 6 k-points, spin-polarised, light settings): 2.6 min on 4 vCPUs (Intel Xeon).", "PBEsol+U single point with band energies, 5 runs (38 atoms, 84 k-points, spin-polarised): from 53 s (bands at 15 k-points) to 93 s (bands at 85 k-points) on 16 vCPUs (AMD EPYC), summing to 5.8 min.", "PBEsol+U DFPT permittivity and Born charges with their ground state (38 atoms, 6 k-points, spin-polarised): 3.5 min on 16 vCPUs (AMD EPYC).", "PBEsol+U DFPT permittivity and Born charges with their ground state (38 atoms, 36 k-points, 96-point k-mesh for the field's response in a reduced basis, spin-polarised): 13 min on 32 vCPUs (AMD EPYC).", "PBEsol+U relaxation (38 atoms, 16 k-points, spin-polarised, 7 steps): 33 s on 16 vCPUs (AMD EPYC).", "PBEsol+U DFPT Γ-point phonons, permittivity and Born charges with their ground state (38 atoms, 36 k-points, 96-point k-mesh for the field's response in a reduced basis, spin-polarised): 2.7 h on 32 vCPUs (AMD EPYC).", "Together these used 245 vCPU-hours."]}}